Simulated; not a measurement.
{"formula": "La2MoO5", "space_group": "I4/m", "property": "surface energy and band edges", "of": {"face": "(2 1 1)", "termination": "O (out of 4 O), with 3 O (out of 4 O) at 1.59 Å and MoO at 1.78 Å beneath it as cut"}, "method": {"name": "r²SCAN+U (U = 2.7 eV on Mo) on a slab, with HSE06 for the band edges that are marked so", "program": "dft"}, "notes": ["The cut isn't flat, but goes round some atoms.", "The cut breaks 19.2 La–O (2.42 to 2.60 Å) bonds per nm², for the two new faces together.", "With a U, the d or f electrons at a face may have several states, and no other was sought.", "The slab is bare and stoichiometric. A learned potential (PET-OMat) chose its cut and starting positions, from which r²SCAN+U relaxed it, with its middle held.", "The remaining notes are on the crystal's structure and ground state.", "The gap in r²SCAN+U may be too narrow, but a U on Mo or W can also open a gap in a crystal that is really a metal.", "r²SCAN+U can choose the wrong magnetic order, or give one to a crystal that really has none.", "A U can give moments to a compound with one d electron that really has none, as it does the metal SrVO₃, and VO₂, whose ions really pair."], "caution": "Some of these results are doubtful; see the notes after them.", "structure": {"cell": {"a": 8.944, "c": 6.094}, "sites": [["La", "8h", 0.109, 0.321, 0], ["Mo", "4e", 0, 0, 0.2985], ["O", "4d", 0, 0.5, 0.25], ["O", "16i", 0.0936, 0.8122, 0.2342]], "relaxed_in": "r²SCAN+U (U = 2.7 eV on Mo)", "starting_structure": "a calculated one from the Open Quantum Materials Database", "slab": {"atoms": 96, "thickness_A": 20.1, "surface_cell": {"a": 7.02, "b": 10.82, "gamma": 73.6}}}, "values": {"surface_energy_J_per_m2": null, "ionisation_energy_eV": null, "electron_affinity_eV": null}, "ground_state": {"method": "r²SCAN+U", "program": "dft", "energy_above_hull_meV_per_atom": 97, "magnetic_order": "antiferromagnetic"}, "notes_on_the_results": {"notes": ["Those differ slightly, which adds to the error of any difference between the runs, and can by itself fail a check.", "The slab, or the cell that it's set against, may not have kept the crystal's state of spins and orbitals. So its figures are unreliable, and none is given as a value.", "The remaining notes are on the crystal's structure and ground state.", "A U works against bonds between atoms of Mo or W, and favours moments in their place: in our tests with r²SCAN, it removed the pairs of MoO₂'s measured structure, and took the real La₂Mo₂O₇ from 9 to 67 meV per atom above the hull. This crystal has such bonds, so its energy above the hull is probably too high. Here such atoms have moments and lie near enough to bond, so those moments, the structure and any gap may be false."], "on_the_method": {"known_error": "None applies, since it gives no value."}}, "run_times": {"this_property": ["The learned potential PET-OMat, first guess at the structure, which DFT may not use (32 atoms): 9 s on 4 vCPUs (AMD EPYC).", "The learned potential PET-OMat, screening and relaxations of candidate slabs, 5 runs: from 9 s (at most 96 atoms) to 8.1 min (at most 200 atoms, 5 faces) on 16 vCPUs (AMD EPYC), summing to 21 min.", "r²SCAN+U relaxation in a fixed cell, 8 runs (spin-polarised, cell with vacuum): from 2.2 min (64 atoms, 6 k-points, 10 steps) to 5.7 min (96 atoms, 9 k-points, 9 steps) on 16 vCPUs (AMD EPYC), summing to 31 min.", "r²SCAN+U single point, 15 runs (spin-polarised): from 13 s (32 atoms, 3×3×3 k-mesh) to 4.4 min (96 atoms, 12 k-points, cell with vacuum) on 16 vCPUs (AMD EPYC), summing to 21 min.", "r²SCAN+U single point with band energies, 5 runs (spin-polarised): from 14 s (32 atoms, 18 k-points, bands at 1 k-point) to 9.9 min (96 atoms, 12 k-points, bands at 17 k-points, cell with vacuum) on 16 vCPUs (AMD EPYC), summing to 25 min.", "HSE06 single point with band energies (32 atoms, 18 k-points, bands at 6 k-points, spin-polarised): 98 s on 16 vCPUs (AMD EPYC).", "PBEsol+U single point (32 atoms, 6 k-points, spin-polarised): 15 s on 4 vCPUs (AMD EPYC).", "HSE06 single point (32 atoms, 18 k-points, spin-polarised): 13 min on 16 vCPUs (AMD EPYC).", "HSE06 single point, 4 runs (64 atoms, spin-polarised, cell with vacuum): from 3.4 min (4 k-points) to 10 min (6 k-points) on 16 vCPUs (AMD EPYC), summing to 21 min.", "r²SCAN+U relaxation in a fixed cell (64 atoms, 6 k-points, spin-polarised, cell with vacuum, 9 steps): 42 min on 16 vCPUs (AMD EPYC).", "r²SCAN+U relaxation in a fixed cell, with its SCF unconverged (192 atoms, 2 k-points, spin-polarised, cell with vacuum): 42 min on 32 vCPUs (Intel Xeon).", "r²SCAN+U relaxation in a fixed cell, out of memory, 2 runs (192 atoms, 2 k-points, spin-polarised, cell with vacuum): 40 to 57 s each on 32 vCPUs (AMD EPYC).", "Together these used 70 vCPU-hours.", "These runs were for 5 cuts of its faces together."]}}